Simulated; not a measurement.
{"formula": "Nb5Pt3", "space_group": "Cmmm", "property": "electric field gradients and quadrupole couplings", "method": {"name": "r²SCAN", "program": "dft", "known_error": "These runs use's own PAW data, which differ from the ground state's."}, "notes": ["The gradients are for atoms at rest. Vzz is the tensor's principal value of largest size. A coupling is the size of eQVzz/h, for the isotope's tabulated quadrupole moment Q (Stone, IAEA, INDC(NDS)-0833, 2021). A site's number counts its element's sites in the structure's order.", "Spin–orbit coupling is left out, which can move the gradients at and beside Pt. In our tests it moved some heavy elements' by next to nothing, and Bi's in Bi₂Se₃ by over half."], "caution": "Some of these results are doubtful; see the notes after them.", "structure": {"cell": {"a": 7, "b": 8.813, "c": 4.359}, "sites": [["Nb", "2a", 0, 0, 0], ["Nb", "4e", 0.25, 0.25, 0], ["Nb", "4j", 0, 0.2832, 0.5], ["Pt", "2b", 0.5, 0, 0], ["Pt", "4h", 0.225, 0, 0.5]], "relaxed_in": "r²SCAN", "starting_structure": "a calculated one from the Alexandria database"}, "values": {"sites": {"Nb1": {"Vzz_1e21_V_per_m2": -8.43, "asymmetry": 0.68, "isotope": "93Nb", "quadrupole_coupling_size_MHz": 65.2, "highest_NQR_line_MHz": 10.5}, "Nb2": {"Vzz_1e21_V_per_m2": -6.27, "asymmetry": 0.19, "isotope": "93Nb", "quadrupole_coupling_size_MHz": 48.5, "highest_NQR_line_MHz": 8.06}, "Nb3": {"Vzz_1e21_V_per_m2": -1.03, "asymmetry": 0.73, "isotope": "93Nb", "quadrupole_coupling_size_MHz": 7.95, "highest_NQR_line_MHz": 1.27}, "Pt1": {"Vzz_1e21_V_per_m2": -10.9, "asymmetry": 0.47, "Vzz_axis": "along b"}, "Pt2": {"Vzz_1e21_V_per_m2": 12.1, "asymmetry": 0.76, "Vzz_axis": "along a"}}}, "ground_state": {"method": "r²SCAN", "program": "dft", "energy_above_hull_meV_per_atom": 75, "magnetic_order": "none"}, "notes_on_the_results": {"notes": ["By Löwdin's projections in the DFT code, Pt1's d orbitals hold 8.87 electrons, and dxy + dx²−y² − (dxz + dyz)/2 − dz² is +0.05, with z along the axis of Vzz; Pt2's d orbitals hold 8.80 electrons, and dxy + dx²−y² − (dxz + dyz)/2 − dz² is −0.01, with z along the axis of Vzz. These counts move charge from anions to cations, so they compare only between sites with like neighbours, and to about 0.03 electron. A positive imbalance makes Vzz more positive, but uneven p orbitals, which aren't counted, often outweigh it.", "The gradient at Pt1 and Pt2 is what is left of large parts that cancel.", "At Nb1, Nb2 and Nb3, a coarser mesh of k-points may change the gradient by up to a quarter, or by 0.04 × 10²¹ V/m² where it is small.", "We haven't compared a gradient at Pt1 and Pt2 with measurement, so the known error doesn't cover it."]}, "run_times": {"this_property": ["r²SCAN single point with electric field gradients (8 atoms, 2,880 k-points): 2.2 min on 4 vCPUs (Intel Xeon).", "r²SCAN single point with electric field gradients on a coarser k-mesh as a check (8 atoms, 1,458 k-points): 82 s on 4 vCPUs (Intel Xeon).", "r²SCAN single point (8 atoms, 686 k-points): 30 s on 4 vCPUs (AMD EPYC).", "Together these used 16 vCPU-minutes."]}}